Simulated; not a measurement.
{"material": "amorphous Ge₂₈S₄₃Te₂₂Se₇", "nominal_atomic_percent": {"Ge": 28.0, "S": 43.0, "Se": 7.0, "Te": 22.0}, "how_its_cells_were_made": "A learned potential (a NEP) cooled 6 melts of about 100 atoms (starting temperature 1200 K) at 0.7 K/ps, under 0.3 GPa, and another, PET-MAD, annealed them. VASP, in r²SCAN+rVV10 without spin, then relaxed each glass's atoms and volume at 0 K. The melts were cooled under a load, which was chosen to bring six trial glasses near their measured densities. So fast a quench leaves more disorder than a real glass has, and the composition may really crystallise or unmix.", "cell": "Number 4 of 6. One cell's values scatter about the glass's.", "atoms_in_the_cell": {"Ge": 28, "S": 43, "Se": 7, "Te": 22}, "structure": {"method": "A learned potential's quench, last relaxed in r²SCAN+rVV10 by our DFT code.", "cubic_cell_side_angstrom": 14.477, "positions_angstrom": {"Ge": [[13.46, 4.13, 1.02], [9.11, 12.41, 5.84], [8.42, 0.3, 7.32], [2.35, 11.93, 6.22], [14.32, 13.43, 8.27], [5.31, 7.16, 4.24], [4.15, 6.97, 12.6], [2.98, 2.74, 4.17], [3.3, 13.74, 3.56], [11.62, 2.12, 11.18], [10.35, 3.67, 3.96], [8.13, 2.57, 10.04], [0.43, 2.22, 10.12], [9.17, 6.67, 4.24], [1.74, 5.47, 10.08], [12.44, 1.42, 0.21], [9.87, 13.76, 0.59], [5.88, 8.8, 7.84], [3.78, 10.27, 3.59], [2.91, 9.51, 0.26], [4.32, 7.42, 9.14], [7.76, 2.17, 1.55], [13.59, 4.64, 12.12], [6.63, 5.02, 10.83], [11.73, 14.21, 7.06], [9.63, 10.81, 2.7], [4.15, 1.57, 1.16], [13.92, 3.68, 4.4]], "S": [[14.17, 5.23, 2.81], [7.69, 14.07, 5.33], [4.18, 0.93, 4.8], [13.82, 0.33, 6.58], [3.02, 9.83, 5.66], [6.95, 1.55, 8.39], [14.45, 2.13, 0.87], [6.09, 0.66, 1.76], [2.21, 6.99, 8.52], [12.16, 2.35, 4.09], [13.96, 5.73, 14.01], [11.87, 14.21, 1.52], [8.76, 2.09, 3.53], [3.57, 3.49, 2.16], [11.24, 12.87, 5.36], [5.02, 5.28, 9.31], [1.4, 9.71, 13.09], [5.51, 8.99, 2.97], [1.99, 9.87, 2.28], [11.4, 4.21, 11.84], [10.48, 5.47, 2.72], [12.84, 2.25, 9.31], [12.38, 0.54, 12.6], [6.56, 2.88, 11.57], [10.33, 1.47, 7.19], [1.44, 12.91, 4.44], [0.91, 1.99, 4.31], [8.61, 12.74, 2.13], [2.76, 5.3, 12.08], [8.89, 1.2, 14.31], [12.21, 13.12, 8.98], [6.52, 7.41, 6.13], [0.44, 2.86, 12.24], [14.07, 5.97, 10.41], [11.85, 11.07, 2.62], [2.68, 14.4, 1.55], [3.7, 7.39, 0.26], [1.9, 3.48, 9.03], [8.87, 12.7, 8.08], [0.68, 11.43, 7.63], [4.9, 12.19, 3.49], [9.66, 1.13, 10.73], [8.59, 4.74, 9.75]], "Se": [[3.71, 2.06, 13.39], [6.46, 6.32, 12.78], [11.23, 3.38, 0.66], [8.66, 10.32, 4.86], [4.12, 8.78, 11.12], [7.04, 4.41, 1.06], [3.05, 6.5, 4.51]], "Te": [[1.58, 14.4, 9.88], [12.63, 8.78, 2.59], [13.37, 9.44, 9.83], [9.97, 7.67, 8.24], [4.93, 11.15, 8.89], [9.45, 4.71, 6.15], [10.35, 12.21, 13.01], [4.78, 11.19, 14.17], [13.95, 8.76, 4.97], [3.58, 4.51, 5.96], [3.11, 12.5, 12.37], [11.19, 10.15, 8.4], [7.71, 8.39, 9.68], [13.75, 10.8, 13.68], [4.42, 13.15, 7.2], [6.89, 5.06, 3.62], [14.02, 4.88, 6.67], [9.18, 8.82, 1.07], [12.24, 6.84, 6.03], [12.36, 8.9, 12.33], [8.32, 10.46, 13.53], [4.8, 0.16, 12.1]]}}, "density": {"method": "The volume that VASP's r²SCAN+rVV10 gave after the learned potential's quench.", "known_error": "It was about 4% under the measured density in 32 chalcogenide glasses and films.", "g_per_cm3": 3.71}, "thermal_conductivity": {"method": "Calculated by the harmonic theory of Allen and Feldman, in r²SCAN+rVV10 without spin, by our plane-wave PAW DFT code. That relaxed the cell's atoms again at its volume, to 0.003 eV/Å, and found its force constants by perturbation theory, at 300 eV and Γ. They were interpolated to 4×4×4 wavevectors, with the long-ranged forces of the Born charges. A mode's diffusivity sums its couplings to the others by the heat flux, and we gave that sum's delta function a Gaussian's standard deviation of 0.51 meV, which is four spacings of the lower half of the modes. The modes have Bose–Einstein statistics, and the structure is frozen at every temperature. Anharmonicity, the long free paths of sound waves, any electrons' heat and a film's interfaces are left out.", "known_error": "It usually reads low, and it failed its check on changes. For about 35 chalcogenide glasses and films at room temperature, it gave a median of about 0.75 of the measured value, and 0.6 to 1.15 for eight in ten. Most bulk selenides read about 0.7, as did Ge₂Sb₂Te₅, the best-measured film, while one laboratory's films and two Te-rich glasses mostly read high. It followed the changes among bulk Ge–Ga–Se glasses, but among like tellurides it did worse than assuming none. Other temperatures are unchecked, and many such glasses soften or crystallise below 600 K.", "at_300_k_w_per_m_k": 0.157, "along_x_y_and_z_at_300_k_w_per_m_k": [0.177, 0.153, 0.14], "by_temperature_w_per_m_k": {"100 K": 0.132, "150 K": 0.144, "200 K": 0.151, "250 K": 0.154, "300 K": 0.157, "400 K": 0.159, "500 K": 0.16, "600 K": 0.161}}, "dielectric_response": {"method": "Perturbation theory in r²SCAN+rVV10 by our DFT code, on one shifted k-point, with the ions' part from the harmonic modes at Γ. One soft mode can dominate that part in a cell.", "known_error": "These weren't checked against measurements, and defect levels in a quenched cell's gap can inflate them. In 99 chalcogenide cells the electronic constant was a median 6% above that of a method in VASP, and the static one 9%.", "electronic_dielectric_constant": 6.53, "static_dielectric_constant": 9.16, "mean_born_charges_e": {"Ge": 2.57, "S": -1.53, "Se": -0.94, "Te": 0.01}}, "run_times": ["r²SCAN+rVV10 relaxation, perturbation theory with a field and Allen–Feldman sums in our DFT code (100 atoms): 822 s on 16 vCPUs (AMD EPYC)."]}